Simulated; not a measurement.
{"formula": "K4Y3ThS8", "space_group": "R-3m", "property": "orbital make-up of the electronic states", "method": {"name": "r²SCAN+rVV10, with Löwdin's projections of the states", "program": "our DFT code", "known_error": "In our tests on 61 crystals, our DFT code and VASP agreed within 0.05 eV on a centre and 1 point on a share nine times in ten, but another choice of orbitals often changes a share by 10 to 60% of itself, and typically moves a centre by 0.1 eV, or by 0.3 for an early metal's d and 0.7 for a metal's p."}, "notes": ["Our DFT code projects the states on free atoms' orbitals, made orthogonal by Löwdin's method, and our own script averages over energy, so counts and shares are approximate.", "A shell's centre is the mean energy of the middle 80% of its filled states, over all its element's atoms, and its marks are the means around their 10% and 90% points. Its count includes its share of the bonds, so a formally empty shell has one too.", "Energies are from the Fermi level, and states are counted down to −12 eV, or −17 for K 3p, Y 4d, Th 6d and S 3p. A shell may have gaps between its marks, so its centre is a mean and needn't be a level. Weight in a distant band can pull a mark far out, and the centre too.", "Densities of states are of both spins, and are converged to about 5%, except beside narrow peaks and in dips. Those at the Fermi level are averaged over about 0.1 eV, so beside a steep edge they take in its tail.", "The empty d shell of K isn't projected on, though those of Ca, Sr and Ba are. So the other atoms' figures take in part of that weight, and can read up to about a fifth higher than they would beside one of those three.", "The rest of the states lies in shells that aren't named, such as most elements' outer s, or in no orbital, as between the atoms. Most metals' empty p shells aren't projected on, so their neighbours' counts and shares take in part of that weight.", "The d shells of Y and Th are wide enough to take in part of the neighbours' states, so their weight in the filled states and at the Fermi level can be too high.", "The f shell of Th is empty in the free atom, so its count is mixed in from other states, and its weight in the filled states and at the Fermi level depends much on the projection.", "These states are calculated without spin–orbit coupling, which would split Th 5f and Th 6d."], "structure": {"cell": {"a": 8.088, "c": 21.84}, "sites": [["K", "3a", 0, 0, 0], ["K", "9e", 0.5, 0, 0], ["Y", "9d", 0.5, 0, 0.5], ["Th", "3b", 0, 0, 0.5], ["S", "6c", 0, 0, 0.2349], ["S", "18h", 0.165, 0.835, 0.097]], "relaxed_in": "r²SCAN+rVV10", "starting_structure": "a calculated one from the Alexandria database"}, "values": {"filled_shells": {"K 3p": {"electrons_per_atom": 6.0, "centre_eV": -15.54, "lower_mark_eV": -15.7, "upper_mark_eV": -15.1}, "Y 4d": {"electrons_per_atom": 1.8, "centre_eV": null, "lower_mark_eV": null, "upper_mark_eV": -2.2}, "Th 6d": {"electrons_per_atom": 2.4, "centre_eV": null, "lower_mark_eV": null, "upper_mark_eV": -2.1}, "Th 5f": {"electrons_per_atom": 0.6, "centre_eV": -3.91, "lower_mark_eV": -4.9, "upper_mark_eV": -3.0}, "S 3p": {"electrons_per_atom": 4.9, "centre_eV": -4.4, "lower_mark_eV": -5.5, "upper_mark_eV": -3.5}}, "states_at_the_fermi_level_per_eV_per_atom": 0.3, "mean_states_per_eV_per_atom_in_ranges_from_the_fermi_level": {"−1.5 to 0 eV": 0.042, "−0.3 to 0 eV": 0.19, "0 to 0.3 eV": 0.45, "0 to 1.5 eV": 0.8}, "shares_at_the_fermi_level_percent": {"Y 4d": 47, "Th 6d": 24, "S 3p": 10, "Th 5f": 4, "the rest": 15}, "states_at_the_fermi_level_per_eV_per_atom_of_its_element": {"Y 4d": 0.75, "Th 6d": 1.13, "Th 5f": 0.19, "S 3p": 0.057}}, "ground_state": {"method": "r²SCAN+rVV10", "program": "our DFT code", "energy_above_hull_meV_per_atom": 25, "magnetic_order": "none"}, "notes_on_the_results": {"notes": ["Part of Y 4d lies far down, among the s bands, which pull its lower mark down to −13.2 eV, and can pull its centre too, which comes out at −5.37 eV, so neither is given as a value.", "Part of Th 6d lies far down, among the s bands, which pull its lower mark down to −14.2 eV, and can pull its centre too, which comes out at −5.90 eV, so neither is given as a value.", "Within 1.5 eV of the Fermi level the density of states, per eV and atom and averaged over about 0.1 eV, is highest (1.80) at +1.45 eV. Unaveraged, it is under 0.002, as in a gap or a very light band, from about −3.09 to −0.39 eV.", "The remaining notes are on the crystal's structure and ground state.", "The ground state's Fermi level lies about 0.4 eV above a gap of about 2.7 eV, with 1 electron between them for every 16 atoms."]}, "run_times": {"this_property": ["Our DFT code, r²SCAN+rVV10 single point with density of states (16 atoms, 6×6×6 k-mesh, 10×10×10 k-mesh for the density of states): 68 s on 16 vCPUs (Intel Xeon)."]}}